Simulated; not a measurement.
{"fragment": "SiCl2F", "formula": "SiCl2F", "face": "IrSi(011)", "about": "Part of a network of reactions for the thermal atomic layer deposition of IrSi on itself. The slab was cut from the crystal at rev-vdW-DF2's lattice (a = 5.556, b = 3.295, c = 6.265 Å), and is 7.4 Å thick, with its lowest 50% of atoms held and Si outermost. In rev-vdW-DF2 it had the lowest surface energy, by only 1 to 3%, of 38 endings of 9 low-index faces that aren't polar, each in its smallest cell, at chemical potentials midway between those of the film's equilibria with its two neighbouring solids. In rev-vdW-DF2's tests of this slab with Cl, CO and an adatom, a finer k-mesh than the energies' moved an energy of adsorption by up to 0.03 eV (1.6%), and more held layers by 0.07 eV (4.1%), where the percentages are of those energies' mean size.", "method": "Plane-wave PAW DFT. rev-vdW-DF2 made the structures and vibrations, from starts that learned potentials proposed, and r²SCAN+rVV10, optB88-vdW and RPBE are single points on those structures. optB88-vdW is close kin to rev-vdW-DF2, so their agreement shows little, and RPBE has no dispersion, so it binds large fragments too weakly. A star marks what is adsorbed. Each fragment is alone in its cell on a clean face, where a film that grows is crowded and rough. Energies are electronic, with no zero-point energy unless they say so. The slab is Ir48Si48, with its lowest 48 atoms held, in a cell of 1.57 nm² by 22.5 Å, with a dipole correction. Its k-mesh is 2×2 shifted for structures and 2×2 shifted for energies, which are extrapolated from a Gaussian smearing of 0.2 eV. Each energy had a search for lower electronic states. rev-vdW-DF2's also tested for a magnet, and the other methods have spin only where it found one. Free molecules and solids were relaxed in rev-vdW-DF2 too, in cells and meshes of their own, and each method has one cutoff for them and the slab. Atoms count as bonded within 1.22 times the sum of their covalent radii plus 0.1 Å, and hollows of different stacking aren't told apart. Wavenumbers are with the slab held still, so by the reduced mass the stretch of a bond to one of its atoms is too low, by up to about half where that atom is much the lighter.", "search": "The learned potential PET-MAD relaxed 112 starts, which were made by docking it at random sites. It then tried 64 changes to the lowest. Another learned potential relaxed 144 more starts. DFT relaxed 5 of the proposed structures.", "known_errors": ["Against 9 binding energies of H, O and small molecules on Ru, Rh and Ir, derived from measurements, the mean absolute error was 0.33 eV (29% of the mean size) in rev-vdW-DF2, 0.49 (43%) in r²SCAN+rVV10, 0.33 (29%) in optB88-vdW and 0.29 (25%) in RPBE. In rev-vdW-DF2, all of them were too strong. RPBE's error is mostly that of NH₃ and two alkanes, which it binds too weakly or not at all. In rev-vdW-DF2, 7 differences between them of over 0.2 eV (0.61 on average) were 25% off, and 100% had the right sign. So rev-vdW-DF2 missed our pass mark (0.2 eV and 25%, with differences under 50% off and 85% right in sign). Trends between faces are barely tested. No measured case had a halogen, a precursor or a large ligand, or was on Mo or a compound.", "A random 75 early fragments were searched again, about three times as hard and from another seed. In rev-vdW-DF2 that found a state over 0.1 eV lower (3% of a mean formation energy) in 6 of them, by at most 0.8 eV. The larger ones among them had had about 50 to 65 starts on PET-MAD, where later ones have 112."], "first_starts_that_became_something_else_on_PET-MAD": {"SiClF* + Cl*": 12, "SiCl2* + F*": 4, "SiCl* + Cl* + F*": 1}, "formation_energy_eV": {"reaction": "HF(g) + SiH4(g) + 2 HCl(g) → SiCl2F* + 3.5 H2(g)", "rev-vdW-DF2": -4.34, "r²SCAN+rVV10": -4.72, "optB88-vdW": -4.4, "RPBE": -3.19, "range": "1.53 eV, 37% of their mean size (0.38 eV without RPBE)", "signs": "agree"}, "in_rev-vdW-DF2": {"bonded": "Si to 1 Ir; Cl to 1 Si", "bonds_to_the_slab_Å": {"Si2–Ir(s)": [2.28], "Cl4–Si(s)": [2.4]}, "own_bonds_Å": {"F1–Si2": 1.61, "Si2–Cl3": 2.07, "Si2–Cl4": 2.29}, "bader_charge_e": 0.12, "bader_charges_e": {"F1": -0.86, "Si2": 2.4, "Cl3": -0.73, "Cl4": -0.69}, "work_function_eV": {"clean": 4.95, "with_it": 5.06}, "d_band_centre_of_the_bonded_atoms_when_clean_eV": -2.08, "largest_move_of_a_slab_atom_Å": 0.21, "wavenumbers_cm-1": "31 52 67 121 135 170 196 228 291 350 529 837", "poses_and_their_eV_above_it_on_the_structures_mesh": [["Si to 1 Ir; Cl to 1 Si", 0.0], ["Si to 1 Ir; Cl to 1 Si", 0.27]], "structure_Å": "F1 0.00 0.00 2.23; Si2 0.33 -1.44 1.60; Cl3 -0.67 -2.76 2.85; Cl4 2.45 -1.60 2.44; Ir(s) 0.58 -1.89 -0.62; Si(s) 2.94 -1.58 0.09"}, "doubts": ["Some of these results are doubtful; see the notes after them."], "notes_on_the_results": {"doubts": ["In DFT 1 of its 5 starts didn't stay whole, and the lowest of those became SiClF* + Cl*, so this minimum may be a high and short-lived one, whose energy is no guide to how strongly the face binds it."]}, "run_times": ["a search for a fragment's poses with the learned potential PET-MAD (100 atoms): 411 s on 16 vCPUs (AMD EPYC).", "relaxations with a learned potential, and not DFT (100 atoms): 19 s on one shared H100.", "rev-vdW-DF2 relaxation of a slab, 6 runs (96 to 100 atoms): 55 to 283 s each on 16 vCPUs (AMD EPYC).", "rev-vdW-DF2 single point on a slab, with a search for lower electronic states, 3 runs (96 to 100 atoms): 24 to 241 s each on 16 vCPUs (AMD EPYC).", "r²SCAN+rVV10 single point on a slab, with a search for lower electronic states, 2 runs (96 to 100 atoms): 126 to 389 s each on 16 vCPUs (AMD EPYC, Intel Xeon).", "optB88-vdW single point on a slab, with a search for lower electronic states, 2 runs (96 to 100 atoms): 24 to 44 s each on 16 vCPUs (AMD EPYC).", "RPBE single point on a slab, with a search for lower electronic states, 2 runs (96 to 100 atoms): 22 to 24 s each on 16 vCPUs (AMD EPYC).", "rev-vdW-DF2 force constants of an adsorbate by finite differences in the DFT code (100 atoms): 401 s on 16 vCPUs (AMD EPYC)."]}